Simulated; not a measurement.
{"formula": "Sc4Pt2Zn5", "space_group": "P2/m", "property": "orbital make-up of the electronic states", "method": {"name": "r²SCAN, with Löwdin's projections of the states", "program": "our DFT code", "known_error": "In our tests on 61 crystals, our DFT code and VASP agreed within 0.05 eV on a centre and 1 point on a share nine times in ten, but another choice of orbitals often changes a share by 10 to 60% of itself, and typically moves a centre by 0.1 eV, or by 0.3 for an early metal's d and 0.7 for a metal's p."}, "notes": ["Our DFT code projects the states on free atoms' orbitals, made orthogonal by Löwdin's method, and our own script averages over energy, so counts and shares are approximate.", "A shell's centre is the mean energy of the middle 80% of its filled states, over all its element's atoms, and its marks are the means around their 10% and 90% points. Its count includes its share of the bonds, so a formally empty shell has one too.", "In our tests against measurement (in arXiv:1505.05245 and arXiv:2007.11150), r²SCAN put the d states of Zn and Cd 1.6 to 3.2 eV too high.", "Energies are from the Fermi level, and states are counted down to −12 eV, or −17 for Sc 3d and Zn 3d. A shell may have gaps between its marks, so its centre is a mean and needn't be a level. Weight in a distant band can pull a mark far out, and the centre too.", "Densities of states are of both spins, and are converged to about 5%, except beside narrow peaks and in dips. Those at the Fermi level are averaged over about 0.1 eV, so beside a steep edge they take in its tail.", "The rest of the states lies in shells that aren't named, such as most elements' outer s, or in no orbital, as between the atoms. Most metals' empty p shells aren't projected on, so their neighbours' counts and shares take in part of that weight.", "The d shell of Sc is wide enough to take in part of the neighbours' states, so its weight in the filled states and at the Fermi level can be too high.", "These states are calculated without spin–orbit coupling, which would split Pt 5d."], "structure": {"cell": {"a": 6.837, "b": 3.215, "c": 9.098, "beta": 93.1}, "sites": [["Sc", "2m", 0.2499, 0, 0.5472], ["Sc", "2m", 0.3323, 0, 0.1254], ["Pt", "2n", 0.4349, 0.5, 0.3507], ["Zn", "1b", 0, 0.5, 0], ["Zn", "2n", 0.0512, 0.5, 0.2959], ["Zn", "2n", 0.2915, 0.5, 0.8419]], "relaxed_in": "r²SCAN", "starting_structure": "a guess, made by putting other elements into a known structure and scaling its cell"}, "values": {"filled_shells": {"Sc 3d": {"electrons_per_atom": 2.0, "centre_eV": -2.07, "lower_mark_eV": -5.3, "upper_mark_eV": -0.2}, "Pt 5d": {"electrons_per_atom": 9.0, "centre_eV": -3.93, "lower_mark_eV": -5.2, "upper_mark_eV": -2.5}, "Zn 3d": {"electrons_per_atom": 10.0, "centre_eV": -7.32, "lower_mark_eV": -7.7, "upper_mark_eV": -7.0}}, "states_at_the_fermi_level_per_eV_per_atom": 0.54, "mean_states_per_eV_per_atom_in_ranges_from_the_fermi_level": {"−1.5 to 0 eV": 0.51, "−0.3 to 0 eV": 0.57, "0 to 0.3 eV": 0.58, "0 to 1.5 eV": 0.68}, "shares_at_the_fermi_level_percent": {"Sc 3d": 58, "Pt 5d": 4, "Zn 3d": 1, "the rest": 38}, "states_at_the_fermi_level_per_eV_per_atom_of_its_element": {"Sc 3d": 0.87, "Pt 5d": 0.12, "Zn 3d": 0.008}}, "ground_state": {"method": "r²SCAN", "program": "our DFT code", "energy_above_hull_meV_per_atom": 120, "magnetic_order": "none"}, "notes_on_the_results": {"notes": ["Within 1.5 eV of the Fermi level the density of states, per eV and atom and averaged over about 0.1 eV, is highest (0.91) at +1.45 eV. Within 1.5 eV of the Fermi level it is lowest (0.37) at the lower end of that range."]}, "run_times": {"this_property": ["Our DFT code, r²SCAN single point with density of states (11 atoms, 220 k-points, 1,600-point k-mesh for the density of states): 39 s on 16 vCPUs (AMD EPYC)."]}}